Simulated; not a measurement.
{"formula": "Ni5AlSe8", "space_group": "F-43m", "property": "magnetic moments under pressure", "method": {"name": "r²SCAN, from cells of slightly less and more volume with the shape and atoms relaxed, at 0 K", "program": "dft", "known_error": "In our tests of r²SCAN on three strongly magnetic metals, the net moment's fall with pressure was within 12% of the measured one in two of them, but three times too small in YFe₂, and in 29 crystals whose d ln m/d ln V was 1 or more, another meta-GGA found no magnetic order in half, and typically differed by a factor of two in the rest."}, "notes": ["The remaining notes are on the crystal's structure and ground state.", "Without a U, r²SCAN can turn an insulating sulfide or selenide with moments into a metal, as r²SCAN did GaV₄S₈ in our tests, though most such metals had no gap in HSE06 either.", "r²SCAN can give a metal moments that are too large, or that the real one lacks, and can choose the wrong order."], "values": {"log_moment_slope_with_log_volume": 1.94, "hydrostatic_bulk_modulus_GPa": 82.0}, "structure": {"cell": {"a": 10.172}, "sites": [["Al", "4a", 0, 0, 0], ["Ni", "4c", 0.25, 0.25, 0.25], ["Ni", "16e", 0.6227, 0.6227, 0.6227], ["Se", "16e", 0.3833, 0.3833, 0.3833], ["Se", "16e", 0.8644, 0.8644, 0.8644]], "relaxed_in": "r²SCAN", "starting_structure": "a guess, made by putting other elements into a known structure and scaling its cell"}, "ground_state": {"method": "r²SCAN", "program": "dft", "energy_above_hull_meV_per_atom": 41, "magnetic_order": "ferrimagnetic"}, "notes_on_the_results": {"notes": ["With 2% less and more volume (steps of 0.02 in ln V), and the shape and atoms relaxed, in the same magnetic order, the pressure changes by +1.71 and −1.57 GPa, which is a bulk modulus of 82.0 GPa.", "The integral of the spin density's size, which is 0.40 μB per atom, changes by −4.06% when squeezed and by +3.72% when stretched, so d ln m/d ln V is 1.94. The net moment doesn't change."]}, "run_times": {"this_property": ["r²SCAN relaxation in a fixed cell, 3 runs (14 atoms, 7×7×7 k-mesh, spin-polarised): from 27 s (2 steps) to 32 s (4 steps) on 16 vCPUs, summing to 88 s."]}}